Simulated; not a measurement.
{"fragment": "MoCp(CO)2(NO)", "formula": "MoC7H5NO3", "covered_by": "O*, 12 in the cell, or 6.8 a nm²", "abbreviations": {"Cp": "cyclopentadienyl, C5H5"}, "face": "Mo(110)", "about": "Part of a network of reactions for the thermal atomic layer deposition of Mo on itself. The slab was cut from the crystal at rev-vdW-DF2's lattice (a = 3.149 Å), and is 6.7 Å thick, with its lowest 50% of atoms held. In rev-vdW-DF2's tests of this slab with Cl, CO and an adatom, a finer k-mesh than the energies' moved an energy of adsorption by up to 0.03 eV (1.5%), a wider cell (where the site was the same) by 0.02 eV (0.8%), and more held layers by 0.02 eV (0.9%), where the percentages are of those energies' mean size. ", "method": "Plane-wave PAW DFT in our DFT code. rev-vdW-DF2 made the structures and vibrations, from starts that learned potentials proposed, and r²SCAN+rVV10, optB88-vdW and RPBE are single points on those structures. optB88-vdW is close kin to rev-vdW-DF2, so their agreement shows little. RPBE has no dispersion, so it binds large fragments too weakly, to the slab and to each other. A star marks what is adsorbed. Energies are electronic, with no zero-point energy unless they say so. PET-MAD ran with D3 dispersion. The slab is Mo100, with its lowest 50 atoms held, in a cell of 1.75 nm² by 25 Å, with a dipole correction. Its k-mesh is 2×2 shifted for structures and 3×3 for energies, which are extrapolated from a Gaussian smearing of 0.2 eV. Each energy had a search for lower electronic states. rev-vdW-DF2's also tested for a magnet, and the other methods have spin only where it found one. In a bond or a structure the slab's atoms are marked (s) and the layer's (l), and z is from the slab's highest atom under the layer alone. Atoms count as bonded within 1.22 times the sum of their covalent radii plus 0.1 Å, and hollows of different stacking aren't told apart. Wavenumbers are with the slab held still, so by the reduced mass the stretch of a bond to one of its atoms is too low, by up to about half where that atom is much the lighter. The layer is held still too, so the stretch of a heavy atom's bond to one of its light atoms can be several times too low. The layer's copies are spectators, and whatever the equation names is added to them. Every structure has that same count, which stay whole on the slab but are arranged anew, and its energy is taken against the layer alone, as its own search arranged it, which needn't be the lowest way. What is added can squeeze the spectators into the rest of a small cell, which can cost more than on a wide face at this coverage. Only a metal atom that is added, bare or in a complex, may bond to spectators, and not if one of its ligands is their like. Any other bond to one counts as another species, and so as another step. Whether such a layer would form, or last at a process's temperature, isn't tested here.", "the_layer_alone_in_rev-vdW-DF2": {"copies_by_their_bonds": {"O to 3 Mo": 12}}, "known_errors": ["Against 9 binding energies of H, O and small molecules on Ru, Rh and Ir, derived from measurements, the mean absolute error was 0.33 eV (29% of the mean size) in rev-vdW-DF2, 0.49 (43%) in r²SCAN+rVV10, 0.33 (29%) in optB88-vdW and 0.29 (25%) in RPBE. In rev-vdW-DF2, all of them were too strong. RPBE's error is mostly that of NH₃ and two alkanes, which it binds too weakly or not at all. In rev-vdW-DF2, 7 differences between them of over 0.2 eV (0.61 on average) were 25% off, and 100% had the right sign. So rev-vdW-DF2 missed our pass mark (0.2 eV and 25%, with differences under 50% off and 85% right in sign). Trends between faces are barely tested. No measured case had a halogen, a precursor or a large ligand, or was on Mo or a compound.", "In all 26 whole reactions that were checked against tabulated enthalpies (of metal halides, carbonyls and RuO₄), all four methods put the way from the gaseous precursor to the film too far uphill, by a mean 1.6 to 1.9 eV a molecule (47% to 57% of the mean size). Their spread doesn't show this error, and how it's shared among the steps is unknown.", "That check is of clean faces. Among spectators only two values were checked, water's binding among O on Ru and CO's barrier to burning among O on Rh (with 0.44 of a layer, against the measured 0.5), and the mean absolute error was 0.18 eV (20% of the mean size) in rev-vdW-DF2, 0.33 (37%) in r²SCAN+rVV10, 0.18 (21%) in optB88-vdW and 0.27 (30%) in RPBE. These are too few for a pass.", "A lower arrangement may exist. A fragment that is no step's reactant has seldom had such a start.", "Of 161 random states and tops on covered faces, a search twice as long from another seed found one lower by over 0.1 eV for 29 (18%), by 1.12 eV at most, and only a higher one for 25. It found one for 1 of the 2 that had none.", "In 14 random cases with no spin in the narrower cells, VASP's r²SCAN+rVV10 gave the saddles' heights over their two ends within 0.008 eV of this program's on average (1.0% of their mean size), and 0.04 eV at worst."], "search": "The learned potential PET-MAD relaxed 56 starts, and then 32 changes to the lowest. The starts brought the free molecule down onto the layer or into a hole in it, or took its poses from the clean face, so a lower form may lie behind a barrier. Some were set aside, as it broke up (2 starts). Another learned potential relaxed the lowest again. DFT relaxed 4 of the proposed structures.", "reaction": "MoCp(CO)2(NO)(g) → MoCp(CO)2(NO)*", "its_energy_eV": {"covered": {"rev-vdW-DF2": -5.41, "r²SCAN+rVV10": -6.05, "optB88-vdW": -5.19, "RPBE": -2.65, "range": "3.40 eV, 70% of their mean size (0.86 eV without RPBE)", "signs": "agree"}, "clean": {"rev-vdW-DF2": -6.14, "r²SCAN+rVV10": -6.77, "optB88-vdW": -5.96, "RPBE": -3.51}}, "rise_from_the_clean_face_eV": {"rev-vdW-DF2": 0.73, "r²SCAN+rVV10": 0.72, "optB88-vdW": 0.76, "RPBE": 0.86, "range": "0.14 eV, 18% of their mean size (0.04 eV without RPBE)", "signs": "agree"}, "entrance": "PET-MAD pressed the molecule through the layer onto the slab and lifted it off in several ways, and DFT relaxed only the highest point of the lowest one or two, with the height of its centre held and springs that keep its bonds from stretching far, which can raise it. A point whose layer then moved by over 0.8 Å is passed over, so the easiest way in may be lower. It lay 3.7 Å from the slab, and at -0.33 eV against the free molecule in rev-vdW-DF2. So no clear barrier over the gas was seen, but the potential may hide one further in.", "in_rev-vdW-DF2": {"bonded": "Mo to 3 Mo; C to 3 Mo (×2); O to 1 Mo; O to 2 Mo (×2); N to 3 Mo", "bonded_on_the_clean_face": "Mo to 3 Mo; C to 3 Mo (×2); O to 2 Mo (×2); O to 1 Mo; N to 3 Mo", "bonds_to_the_slab_Å": {"Mo1–Mo(s)": [2.78, 2.93, 2.96], "C12–Mo(s)": [2.21, 2.39, 2.42], "O13–Mo(s)": [2.16], "C14–Mo(s)": [2.21, 2.27, 2.31], "O15–Mo(s)": [2.13, 2.25], "N16–Mo(s)": [2.1, 2.18, 2.3], "O17–Mo(s)": [2.1, 2.24]}, "own_bonds_Å": {"Mo1–C2": 2.35, "Mo1–C4": 2.34, "C2–C4": 1.43, "Mo1–C6": 2.33, "C4–C6": 1.43, "Mo1–C8": 2.34, "C6–C8": 1.43, "Mo1–C10": 2.34, "C2–C10": 1.43, "C8–C10": 1.43, "Mo1–C12": 2.01, "C12–O13": 1.28, "Mo1–C14": 2.0, "C14–O15": 1.36, "Mo1–N16": 1.99, "N16–O17": 1.45}, "bader_charge_e": -2.59, "bader_charges_e": {"Mo1": 1.42, "C2": -0.12, "C4": -0.12, "C6": -0.12, "C8": -0.13, "C10": -0.12, "C12": -0.01, "O13": -1.08, "C14": -0.25, "O15": -1.07, "N16": -0.78, "O17": -0.68}, "work_function_eV": {"the_layer_alone": 5.25, "with_it": 4.7}, "wavenumbers_cm-1": "48 55 64 132 138 149 166 239 257 307 318 327 344 362 368 388 400 408 434 473 493 535 553 594 600 622 761 811 822 824 826 841 907 912 999 1001 1049 1051 1082 1108 1247 1320 1346 1348 1414 1416 3134 3138 3148 3149 3157", "to_the_nearest_spectators_Å": ["O17–O(l) 3.10", "O13–O(l) 3.17", "Mo1–O(l) 3.80"], "structure_Å": "Mo1 0.00 0.00 2.27; C2 0.23 -1.08 4.34; H3 0.46 -2.14 4.37; C4 1.19 -0.01 4.29; H5 2.27 -0.13 4.27; C6 0.47 1.22 4.21; H7 0.91 2.21 4.14; C8 -0.93 0.92 4.21; H9 -1.74 1.64 4.13; C10 -1.07 -0.50 4.29; H11 -2.01 -1.04 4.28; C12 1.54 -1.07 1.56; O13 2.53 -1.78 1.96; C14 0.10 1.76 1.32; O15 -0.31 3.03 1.58; N16 -1.52 -0.76 1.23; O17 -2.95 -0.78 1.52; Mo(s) -0.13 -1.93 0.03; Mo(s) -1.00 0.65 -0.25; Mo(s) 1.73 0.76 0.03; Mo(s) 2.61 -1.88 -0.20; Mo(s) 0.80 3.28 -0.22; Mo(s) -1.86 3.28 -0.03; Mo(s) -2.87 -1.90 -0.25; Mo(s) -3.78 0.60 -0.04; O(l) -3.29 2.27 1.08; O(l) 5.00 -3.55 1.06; O(l) 3.23 1.64 1.13"}, "doubts": ["Some of these results are doubtful; see the notes after them."], "notes_on_the_results": {"doubts": ["In rev-vdW-DF2 1 of 4 starts of MoCp(CO)2(NO)* didn't stay as they were. The lowest of those became MoCpN(CO)2* + O*, 2.84 eV below the given state, which may be short-lived.", "In rev-vdW-DF2 2 of 4 starts of MoCp(CO)2(NO)* on the clean face didn't stay as they were. The lowest of those became MoCpN(CO)2* + O*, 3.82 eV below the given state, which may be short-lived.", "On PET-MAD 39 of 112 starts of MoCp(CO)2(NO)* on the clean face broke up, so it may split as it lands. Its state is only the lowest that stayed whole."]}, "run_times": ["a search for a fragment's layers with the learned potential PET-MAD (137 atoms): 3,365 s on 16 vCPUs (AMD EPYC).", "anneals by molecular dynamics, and relaxations with a learned potential, and not DFT (112 atoms): 127 s on one shared H100.", "relaxations with a learned potential, and not DFT, 2 runs (112 to 129 atoms): 1 to 2 s each on one shared H100.", "rev-vdW-DF2 relaxation of a slab in our DFT code, 8 runs (112 to 129 atoms): 146 to 2,541 s each on 16 vCPUs (AMD EPYC, Intel Xeon).", "rev-vdW-DF2 single point on a slab in our DFT code, with a search for lower electronic states, 4 runs (112 atoms): 127 to 639 s each on 16 vCPUs (AMD EPYC, Intel Xeon).", "a search for a fragment's poses with the learned potential PET-MAD (117 atoms): 1,291 s on 16 vCPUs (AMD EPYC).", "a search for a fragment's poses among spectators with the learned potential PET-MAD (129 atoms): 1,024 s on 16 vCPUs (AMD EPYC).", "r²SCAN+rVV10 single point on a slab in our DFT code, with a search for lower electronic states, 4 runs (112 to 129 atoms): 347 to 447 s each on 16 vCPUs (AMD EPYC, Intel Xeon).", "optB88-vdW single point on a slab in our DFT code, with a search for lower electronic states, 4 runs (112 to 129 atoms): 105 to 791 s each on 16 vCPUs (AMD EPYC, Intel Xeon).", "RPBE single point on a slab in our DFT code, with a search for lower electronic states, 4 runs (112 to 129 atoms): 120 to 316 s each on 16 vCPUs (AMD EPYC, Intel Xeon).", "a run of our DFT code that needed more memory, 3 runs (112 to 129 atoms): 244 to 426 s each on 16 vCPUs (AMD EPYC, Intel Xeon).", "rev-vdW-DF2 single point on a slab in our DFT code, with a search for lower electronic states, 3 runs (112 to 129 atoms): 296 to 1,861 s each on 32 vCPUs (AMD EPYC, Intel Xeon).", "rev-vdW-DF2 force constants of an adsorbate by finite differences in our DFT code, 3 runs (129 atoms): 1,943 to 4,289 s each on 16 vCPUs (Intel Xeon).", "rev-vdW-DF2 relaxation with a molecule's height held in our DFT code, with the learned potential PET-MAD choosing the steps, 2 runs (129 atoms): 484 to 833 s each on 16 vCPUs (AMD EPYC)."]}